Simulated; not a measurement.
{"step": "the O vacancy + H₂ → 2 H on its cations", "site": "a vacancy of O", "place": "0.5 Å into the amorphous SiO₂ from interface 2, amorphous InGaZnO₄ over amorphous SiO₂", "stack": "amorphous SiO₂ on amorphous InGaZnO₄ (model 2)", "series": ["the reactions of one O vacancy (at O176, a vacancy of O) in a stack of amorphous SiO₂ on amorphous InGaZnO₄ (model 2), by the reagent", "the step the O vacancy + H₂ → 2 H on its cations, at the O vacancy of amorphous SiO₂ in a stack of amorphous SiO₂ on amorphous InGaZnO₄ (model 2), by its depth at interface 2, amorphous InGaZnO₄ over amorphous SiO₂"], "model": "The clean cell has 245 atoms and is 11.0 × 11.0 Å in the plane. It repeats 14 Å of amorphous InGaZnO₄ and 13 Å of amorphous SiO₂, with no vacuum. The periodic stack has 14 Å of amorphous InGaZnO₄ and 13 Å of amorphous SiO₂, with two abrupt interfaces and no hydrogen. Both glasses were melted and quenched together, with walls to keep their cations from mixing, on the learned potential NEP89, and then annealed on the learned potential PET-MAD, while a restraint kept the layers from polarising along the normal. This one was chosen from 8 that r²SCAN relaxed, by their energies, gaps, built-in fields and odd coordinations. r²SCAN aged it by keeping whichever of 280 local disturbances lowered it, and relaxed its atoms and its period at a fixed area. It is one model of many possible local structures.", "method": "Plane-wave PAW DFT in our DFT code, with waves that fade out about a cutoff of 510 eV and end at 561, the one k-point (¼, ¼, ¼) and 0.01 eV of Gaussian smearing. A model of springs sketched routes for this step, with its possible partners and the sides from which they meet. PET-MAD and another learned potential followed those, and proposed 3 routes. The meta-GGA r²SCAN took a single point at each one's top, and relaxed the ends of each, with all atoms free in a fixed lattice. It ran a climbing-image nudged elastic band of five inner images on 3 of them, and the one with about the lowest top is given, with a preference for the named bonds and for low ends. The screened hybrid HSE06 then relaxed that route's ends and band again. The values in the double range-separated hybrid HISS are single points on HSE06's structures. The values in r²SCAN+rVV10 and the GGA RPBE are single points on r²SCAN's structures. The periodic images of each stage's fitted dipole are removed by this study's own model of layered dielectrics. Every functional's start, top and end were solved with a search for lower electronic states. This is one step at one site of one model, and another mechanism can be lower. The energies have no vibrations, tunnelling or temperature.", "known_errors": "Against 10 measured activation energies of H₂'s reaction with dangling bonds and of the H's loss, with zero-point terms, HSE06 was 0.35 eV off on average (16% of their size). That missed our marks, but beat predicting no change between like cases. The others' mean misses were: HISS 0.36 eV (17%), r²SCAN 0.39 eV (18%). At the Si and Ge of a channel, its barriers counted from H₂ in the gas were on average 0.33 eV too low (21%), and its energies to free an H atom 0.48 eV too high (18%). Some of the measured barriers count from H₂ dissolved in the oxide, which could move that first error by 0.1 eV (6%) either way. Those are all in Si, SiGe, SiC or SiO₂, and no other material's, passivant's or step's energy was checked. In 162 cases drawn at random, a wider search from another seed found a top over 0.1 eV lower in r²SCAN for 11, by up to 1.05 eV (65% of its barrier). In 124 cases, VASP's r²SCAN barrier on the same structures differed by 0.01 eV on average (0.9%). A site alone was relaxed once from the clean stack's structure, with no search for lower forms. ", "conventions": "The reaction energy is the end's less the start's. Each is this route's own local minimum, with the reactants or the products side by side, and their lowest form can lie well under it. Atoms keep their numbers in the clean stack, but for added ones and the site's own H, which follow those, and z runs across the layers. Each near atom is given in one periodic image, so a bond may cross the cell's edge. An IAO charge is an atom's charge in our DFT code's intrinsic atomic orbitals.", "bonds_in_HSE06": {"broken": ["Zn42–O137", "Zn43–Si142", "H246–H247"], "formed": ["Zn42–H247", "Zn43–O68", "Si142–H246"]}, "barrier_eV": {"HSE06": 0.57, "HISS": 0.6}, "reverse_barrier_eV": {"HSE06": 1.48, "HISS": 1.74}, "reaction_energy_eV": {"HSE06": -0.91, "HISS": -1.14}, "agreement_of_the_functionals": {"spread_of_the_barrier": "0.09 eV, or 16% of HSE06's barrier", "all_give_the_reaction_energy_one_sign": true}, "paths": {"HSE06": {"distance_along_it_angstrom": [0.0, 0.74, 1.52, 2.34, 3.1, 3.72, 4.38], "uncorrected_energy_eV": [0.0, 0.03, 0.17, 0.57, -0.51, -0.84, -0.91], "lengths_angstrom": {"Zn42–O137": [1.97, 1.97, 1.96, 2.01, 2.12, 2.27, 2.38], "Zn42–H246": [2.06, 2.0, 1.97, 2.08, 2.44, 2.42, 2.3], "Zn42–H247": [2.08, 2.06, 1.97, 1.68, 1.53, 1.53, 1.53], "Zn43–O68": [3.3, 3.3, 3.27, 3.06, 2.8, 2.42, 2.2], "Zn43–Si142": [2.53, 2.53, 2.56, 2.82, 3.2, 3.62, 3.89], "Zn43–H247": [3.71, 3.5, 3.13, 2.89, 3.13, 3.45, 3.55], "Si142–H246": [3.28, 2.94, 2.49, 1.91, 1.5, 1.47, 1.46], "H246–H247": [0.76, 0.76, 0.77, 1.0, 1.86, 2.31, 2.41]}}}, "rates": {"about": "Estimates as (kT/h) exp(−barrier/kT), with any zero-point term above, and with no entropy or tunnelling. They are for atoms that already lie as at that end, so the supply of a reactant isn't in them. A barrier under 0.15 eV has none, nor has a path with no top between its ends, or an end that is held or that lies over a dip. The isotope ratio is from the harmonic partition functions of the modes above. An error of 0.1 eV is a factor of 18 at 125 °C, and of 6 at 400 °C.", "forward at 125 °C": {"log10_per_second": {"HSE06": 6.3, "HISS": 5.9}, "spread_in_decades": 1.2, "rate_over_that_with_D_for_every_moving_H": 2.8}, "forward at 400 °C": {"log10_per_second": {"HSE06": 9.2, "HISS": 9.0}, "spread_in_decades": 0.7, "rate_over_that_with_D_for_every_moving_H": 2.3}, "reverse at 125 °C": {"log10_per_second": {"HSE06": -4.6, "HISS": -7.9}, "spread_in_decades": 7.6, "rate_over_that_with_D_for_every_moving_H": 2.6}, "reverse at 400 °C": {"log10_per_second": {"HSE06": 2.8, "HISS": 0.8}, "spread_in_decades": 4.5, "rate_over_that_with_D_for_every_moving_H": 1.9}}, "electrons_in_HSE06": {"gap of amorphous InGaZnO₄, eV": 2.62, "start": {"iao_charges": {"H246": 0.0, "H247": 0.02, "Si142": 0.98, "Zn43": 1.27, "Zn42": 1.49}, "localised orbitals over the valence edge of amorphous InGaZnO₄": [{"eV": 1.07, "spin": "both", "filling": 1.0, "largest_shares": {"Si142": 0.3, "Zn43": 0.22, "O83": 0.09, "O61": 0.08}}]}, "top": {"iao_charges": {"H246": -0.05, "H247": -0.29, "Si142": 1.15, "Zn43": 1.41, "Zn42": 1.45}, "localised orbitals over the valence edge of amorphous InGaZnO₄": [{"eV": 1.47, "spin": "both", "filling": 1.0, "largest_shares": {"Si142": 0.19, "H247": 0.19, "H246": 0.14, "Zn43": 0.09}}]}, "end": {"iao_charges": {"H246": -0.23, "H247": -0.47, "Si142": 1.55, "Zn43": 1.51, "Zn42": 1.28}, "localised orbitals over the valence edge of amorphous InGaZnO₄": [{"eV": 0.77, "spin": "both", "filling": 1.0, "largest_shares": {"H247": 0.49, "Zn42": 0.17}}]}}, "ends_in_HSE06": {"start": [{"atom": "H246", "bonds_angstrom": {"H247": 0.759}}, {"atom": "H247", "bonds_angstrom": {"H246": 0.759}}, {"atom": "Si142", "bonds_angstrom": {"O83": 1.638, "O64": 1.669, "O61": 1.726, "Zn43": 2.527}, "bond_angles_degrees": [87.6, 101.7, 104.6, 106.8, 121.5, 129.7]}, {"atom": "Zn43", "bonds_angstrom": {"O236": 2.019, "O124": 2.064, "O139": 2.143, "Si142": 2.527}, "bond_angles_degrees": [94.0, 100.5, 112.9, 114.7, 115.2, 116.2]}, {"atom": "Zn42", "bonds_angstrom": {"O209": 1.886, "O236": 1.967, "O137": 1.974}, "bond_angles_degrees": [94.7, 111.0, 136.3]}], "end": [{"atom": "H246", "bonds_angstrom": {"Si142": 1.464}}, {"atom": "H247", "bonds_angstrom": {"Zn42": 1.527}}, {"atom": "Si142", "bonds_angstrom": {"H246": 1.464, "O83": 1.602, "O64": 1.631, "O61": 1.684}, "bond_angles_degrees": [103.3, 107.1, 109.7, 111.5, 111.6, 113.4]}, {"atom": "Zn43", "bonds_angstrom": {"O124": 1.925, "O236": 1.932, "O139": 1.935, "O68": 2.205}, "bond_angles_degrees": [87.5, 90.7, 98.8, 104.2, 127.4, 128.0]}, {"atom": "Zn42", "bonds_angstrom": {"H247": 1.527, "O209": 1.927, "O236": 2.189}, "bond_angles_degrees": [87.8, 114.2, 147.3]}]}, "near_atoms_in_HSE06_angstrom": {"start": {"H247": [-1.01, -0.31, -0.43], "H246": [-0.34, -0.66, -0.37], "Zn42": [-0.8, -0.51, 1.63], "O117": [0.69, -0.07, -2.58], "Si142": [2.81, -0.06, 0.3], "Zn43": [1.43, 1.61, 1.6], "O236": [0.05, 0.8, 2.83], "O209": [0.28, -1.95, 2.17], "O123": [2.02, 1.95, -1.29], "O137": [-2.74, -0.16, 1.46], "Si163": [2.09, 0.71, -2.3], "O201": [-2.96, 1.17, -0.7], "O64": [2.97, -0.26, -1.35], "O124": [0.79, 3.28, 0.55], "Si161": [-3.11, 1.35, 0.91], "O206": [0.86, -3.33, -0.66], "O83": [3.04, -1.59, 0.85], "O101": [-2.08, 2.28, 1.73], "O93": [-1.59, -2.83, -1.83], "Si159": [1.32, 3.36, -1.0], "Zn54": [1.13, -0.76, 3.64], "O61": [4.2, 0.85, 0.76], "In31": [-1.04, 4.08, 1.26], "In39": [-1.46, 1.9, 3.82], "Zn47": [-3.74, -1.62, 2.08], "O139": [2.52, 2.55, 3.19], "O68": [-0.37, 3.81, 3.29], "Zn41": [3.91, 1.09, 2.92], "Ga9": [4.05, -1.95, 2.37], "Si148": [5.11, 2.11, 0.19], "In26": [1.7, 2.12, 5.02], "Zn53": [1.32, 4.94, 3.45]}, "top, those over 0.1 Å from the start": {"H247": [0.0, 0.0, 0.0], "H246": [0.92, 0.17, 0.34], "Zn42": [-0.72, -0.48, 1.44], "Zn43": [1.41, 1.81, 1.75], "O61": [4.11, 0.89, 0.78], "Zn53": [1.29, 5.0, 3.53]}, "end, those over 0.1 Å from the start": {"H247": [-0.6, 0.36, -0.16], "H246": [1.69, 0.17, 0.57], "Zn42": [-0.46, -0.37, 1.17], "Si142": [3.01, -0.26, 0.11], "Zn43": [1.1, 2.43, 2.17], "O236": [0.13, 0.9, 2.85], "O209": [0.31, -1.86, 2.13], "O123": [2.01, 1.87, -1.13], "O137": [-2.78, -0.07, 1.62], "O201": [-3.07, 1.19, -0.65], "O64": [3.15, -0.26, -1.52], "O124": [0.76, 3.43, 0.55], "O83": [3.28, -1.71, 0.72], "O101": [-2.21, 2.37, 1.78], "O61": [4.05, 0.89, 0.76], "In31": [-1.18, 4.11, 1.17], "In39": [-1.52, 1.8, 3.77], "O139": [2.61, 2.61, 3.36], "O68": [-0.29, 3.8, 3.19], "In26": [1.73, 2.12, 5.18], "Zn53": [1.28, 5.16, 3.63]}}, "run_times": ["r²SCAN relaxation in our DFT code (245 atoms): 64 s on 16 vCPUs (AMD EPYC).", "r²SCAN single point with a search for lower states in our DFT code, 5 runs (244 to 246 atoms): 119 to 282 s each on 16 vCPUs (AMD EPYC, Intel Xeon).", "sketches of the reaction's routes from a model of springs: 5 s on 2 vCPUs (AMD EPYC).", "searches for saddles and their ends with a learned potential, and not DFT (246 atoms): 25 s on one shared H100.", "r²SCAN single point in our DFT code, 3 runs (246 atoms): 39 to 64 s each on 16 vCPUs (AMD EPYC, Intel Xeon).", "r²SCAN relaxation of a reaction's end in our DFT code, 7 runs (244 to 246 atoms): 94 to 375 s each on 16 vCPUs (AMD EPYC, Intel Xeon).", "search of the reaction's routes with the learned potential PET-MAD (246 atoms): 1,136 s on 16 vCPUs (AMD EPYC).", "r²SCAN elastic band in our DFT code, 3 runs (246 atoms): 832 to 4,361 s each on 16 vCPUs (AMD EPYC, Intel Xeon).", "HSE06 relaxation in our DFT code (245 atoms): 499 s on 16 vCPUs (AMD EPYC).", "HSE06 single point with a search for lower states in our DFT code, 5 runs (244 to 246 atoms): 34 to 43 s each on one H200.", "HSE06 relaxation of a reaction's end in our DFT code, 3 runs (244 to 246 atoms): 16 to 29 s each on one H200.", "HSE06 elastic band in our DFT code (246 atoms): 95 s on one H200.", "HISS single point with a search for lower states in our DFT code, 5 runs (244 to 246 atoms): 49 to 77 s each on one H200.", "RPBE single point with a search for lower states in our DFT code, 5 runs (244 to 246 atoms): 74 to 206 s each on 16 vCPUs (AMD EPYC, Intel Xeon).", "r²SCAN+rVV10 single point with a search for lower states in our DFT code, 5 runs (244 to 246 atoms): 109 to 196 s each on 16 vCPUs (AMD EPYC, Intel Xeon).", "r²SCAN displacements of hydrogen in our DFT code, 3 runs (246 atoms): 243 to 387 s each on 16 vCPUs (AMD EPYC, Intel Xeon)."]}